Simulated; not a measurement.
{"formula": "Na6ZnF8", "space_group": "Fm-3m", "property": "relaxed structure and formation energy", "method": {"name": "r²SCAN", "program": "dft", "known_error": "On oxides and halides in our tests, it missed measured formation enthalpies by 0.07 eV per atom and volumes by 1% on average. Its competing phases and elements may have used any of our builds. Put on one zero, their energies agreed within 0.13 meV per atom in nine of ten, but about one magnetic run in fifty ended in another state."}, "notes": ["A learned potential took the relaxation's first steps, and DFT finished it. No distortion of lower symmetry was looked for, except any that an order of spins or orbitals brings, so the crystal may be unstable against one.", "The hull is built from a list of measured and predicted phases of these elements, in the same method. Most of those were relaxed by a learned potential and then loosely by DFT, which in a few left the potential's cell as it was.", "A label such as F1 counts that element's sites, in the structure's order.", "The formation energy is relative to bcc Na, hcp Zn and F₂ molecules.", "Our list of phases has no other structure of this formula, so none was compared.", "The gap of a halide in r²SCAN is typically 25 to 35% too narrow, by our tests."], "structure": {"cell": {"a": 9.162}, "sites": [["Na", "24d", 0, 0.25, 0.25], ["Zn", "4a", 0, 0, 0], ["F", "8c", 0.25, 0.25, 0.25], ["F", "24e", 0.2223, 0, 0]], "relaxed_in": "r²SCAN", "before_relaxation": {"source": "a calculated one, made by putting other elements into a structure from the Materials Project or the Crystallography Open Database and relaxing it with the learned potential PET-OMat", "space_group": "Fm-3m", "cell": {"a": 9.359}, "sites": [["Na", "24d", 0, 0.25, 0.25], ["Zn", "4a", 0, 0, 0], ["F", "8c", 0.25, 0.25, 0.25], ["F", "24e", 0.2219, 0, 0]]}}, "values": {"formation_energy_eV_per_atom": -2.891, "energy_above_hull_meV_per_atom": 2, "cohesive_energy_eV_per_atom": 3.89, "band_gap_eV": 5.76, "gap_is_direct": true, "least_direct_gap_eV": 5.76, "density_g_per_cm3": 3.07, "volume_Å3_per_atom": 12.82, "magnetic_order": "none", "dimensions_of_bonding": 3, "is_polar": false, "nearest_neighbours_Å": {"Zn–F": 2.04, "Na–F": 2.29}, "neighbours": {"Na": "6 F (2 at 2.29 and 4 at 2.30 Å) [NaF₆ octahedron, angles 77 to 103°]", "Zn": "6 F at 2.04 Å [ZnF₆ octahedron]", "F1": "6 Na at 2.29 Å", "F2": "1 Zn at 2.04 Å and 4 Na at 2.30 Å"}, "shortest_distances_of_other_pairs_Å": {"Na–Na": 3.24, "Na–Zn": 3.24}, "lowest_mixture_of_other_formulas": [{"formula": "NaF", "space_group": "Fm-3m", "share_of_atoms": 0.533, "formation_energy_eV_per_atom": -2.951, "structure_is_from": "the Materials Project"}, {"formula": "Na2ZnF4", "space_group": "Pbam", "share_of_atoms": 0.467, "formation_energy_eV_per_atom": -2.827, "structure_is_by_analogy": true}], "energy_above_that_mixture_meV_per_atom": 2}, "notes_on_the_results": {"notes": ["Through its 6 F, Na shares edges with 8 Na and 2 Zn, and corners with 6 Na (Na–F–Na 167 to 180°). Through its 6 F, Zn shares edges with 12 Na.", "The relaxed crystal is itself among the listed phases, one from Alexandria.", "No moments survive from a start with parallel spins.", "The band gap is direct, at Γ. The valence bands are as high at X, to within 0.01 eV."]}, "run_times": {"relaxation_and_ground_state": ["The learned potential PET-MAD, first guess at the structure, which DFT may not use (15 atoms): 12 s on 4 vCPUs (AMD EPYC).", "r²SCAN single point, 2 runs (15 atoms): 14 s (4×4×4 k-mesh, spin-polarised) and 14 s (6×6×6 k-mesh) on 4 vCPUs (Intel Xeon).", "r²SCAN relaxation (15 atoms, 4×4×4 k-mesh, 4 steps): 13 s on 4 vCPUs (Intel Xeon).", "r²SCAN single point with band energies, 2 runs (15 atoms, 4×4×4 k-mesh): 12 s (bands at 11 k-points) and 15 s (bands at 32 k-points) on 4 vCPUs (Intel Xeon).", "Together these used 5.3 vCPU-minutes."]}}